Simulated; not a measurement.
{"formula": "Y5MgCu4", "space_group": "P4/mmm", "property": "surface energy and work function", "of": {"face": "(1 0 0)", "terminations": ["MgCu4, with 5 Y at 1.74 Å beneath it as cut", "5 Y, with MgCu4 at 1.74 Å beneath it as cut"]}, "method": {"name": "r²SCAN on a slab", "program": "dft", "known_error": "In our r²SCAN tests, work functions were 0.2 eV too low on average and up to 0.7 (37 faces of 16 crystals), and five elements' mean surface energies within 21% of measurement; compounds' are untested."}, "notes": ["The surface stress is rough: in our test on one face of a metal, it went from 0.8 to 1.9 N/m with the mesh and the thickness.", "The slab's two sides differ, so its energy and stress are their means, and any pair of numbers is in the order of the terminations.", "The slab is bare and stoichiometric. A learned potential (PET-OMat) chose its cut and starting positions, from which r²SCAN relaxed it, with its middle held. A reconstruction may have been missed, and no other thickness was tried."], "structure": {"cell": {"a": 3.478, "c": 18.374}, "sites": [["Y", "1a", 0, 0, 0], ["Y", "2g", 0, 0, 0.1879], ["Y", "2g", 0, 0, 0.3737], ["Mg", "1d", 0.5, 0.5, 0.5], ["Cu", "2h", 0.5, 0.5, 0.0935], ["Cu", "2h", 0.5, 0.5, 0.2845]], "relaxed_in": "r²SCAN", "starting_structure": "a calculated one from the Alexandria database", "slab": {"atoms": 30, "thickness_A": 10.4, "surface_cell": {"a": 3.48, "b": 18.37, "gamma": 90.0}}}, "values": {"mean_surface_energy_J_per_m2": 1.38, "work_function_eV": [4.11, 3.21], "mean_tensile_surface_stress_averaged_over_directions_N_per_m": 0.8, "outer_atoms_move_out_from_slab_middle_A": [{"Mg": 0.14, "Cu": -0.25}, {"Y": -0.1}]}, "ground_state": {"method": "r²SCAN", "program": "dft", "energy_above_hull_meV_per_atom": 22, "magnetic_order": "none"}, "notes_on_the_results": {"notes": ["The cut breaks 25.0 Y–Cu (2.96 to 3.03 Å), 7.8 Y–Y (3.48 Å), 6.3 Cu–Cu (3.48 Å), 6.3 Y–Mg (3.38 Å) and 1.6 Mg–Mg (3.48 Å) bonds per nm², for the two new faces together.", "Another cut of this face gives 1.4 J/m², as the mean of its two sides."]}, "run_times": {"this_property": ["The learned potential PET-OMat, first guess at the structure, which DFT may not use (10 atoms): 9 s on 4 vCPUs (AMD EPYC).", "The learned potential PET-OMat, screening and relaxations of candidate slabs, 3 runs (at most 112 atoms): from 24 s (1 face) to 4.4 min (15 faces) on 16 vCPUs (AMD EPYC), summing to 6.0 min.", "r²SCAN relaxation in a fixed cell, 5 runs (cell with vacuum): from 21 s (10 atoms, 121 k-points, 4 steps) to 7.1 min (60 atoms, 12 k-points, 7 steps) on 16 vCPUs (Intel Xeon), summing to 13 min.", "r²SCAN single point (10 atoms, 256 k-points, cell with vacuum): 47 s on 4 vCPUs (Intel Xeon).", "r²SCAN single point, 8 runs: from 9 s (10 atoms, 1,024 k-points) to 3.9 min (60 atoms, 24 k-points, cell with vacuum) on 16 vCPUs, summing to 10 min.", "Together these used 7.8 vCPU-hours.", "These runs were for 5 cuts of its faces together."]}}